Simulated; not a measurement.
{"formula": "BaUO4", "space_group": "Pbcm", "property": "electric field gradients and quadrupole couplings", "method": {"name": "r²SCAN", "program": "dft", "known_error": "In our tests on 74 crystals, 83 quadrupole couplings of various elements lay typically 10% from the measured ones, and within 25% four times in five, though small ones can be far off."}, "notes": ["The gradients are for atoms at rest. Vzz is the tensor's principal value of largest size. A coupling is the size of eQVzz/h, for the isotope's tabulated quadrupole moment Q (Stone, IAEA, INDC(NDS)-0833, 2021). A site's number counts its element's sites in the structure's order. The gradients are calculated with harder PAW data than usual, which can change the gradients at elements other than U by about a tenth.", "Spin–orbit coupling is left out, which can move the gradients at and beside U. In our tests it moved some heavy elements' by next to nothing, and Bi's in Bi₂Se₃ by over half.", "The remaining notes are on the crystal's structure and ground state.", "Where empty 5f levels set the gap, that in r²SCAN can be far narrower than a hybrid functional's, and we haven't tested it against measurement.", "With spin–orbit coupling a gap in r²SCAN is usually too narrow, so it needn't be nearer the real one than the gap without."], "caution": "Some of these results are doubtful; see the notes after them.", "values": {"sites": {"Ba": {"Vzz_1e21_V_per_m2": 4.51, "asymmetry": 0.64, "isotope": "137Ba", "quadrupole_coupling_size_MHz": 25.8, "highest_NQR_line_MHz": 13.7}, "U": {"Vzz_1e21_V_per_m2": 48.2, "asymmetry": 0.41, "Vzz_axis": "towards a neighbouring O"}, "O1": {"Vzz_1e21_V_per_m2": -1.45, "asymmetry": 0.95, "isotope": "17O", "quadrupole_coupling_size_MHz": 0.899, "highest_NQR_line_MHz": 0.24}, "O2": {"Vzz_1e21_V_per_m2": -2.22, "asymmetry": 0.14, "isotope": "17O", "quadrupole_coupling_size_MHz": 1.37, "highest_NQR_line_MHz": 0.411}, "O3": {"Vzz_1e21_V_per_m2": 1.71, "asymmetry": 0.52, "isotope": "17O", "quadrupole_coupling_size_MHz": 1.06, "highest_NQR_line_MHz": 0.304}}}, "structure": {"cell": {"a": 5.795, "b": 8.146, "c": 8.249}, "sites": [["Ba", "4d", 0.4798, 0.1963, 0.25], ["U", "4a", 0, 0, 0], ["O", "4c", 0.1497, 0.25, 0], ["O", "4d", 0.1205, 0.527, 0.25], ["O", "8e", 0.2944, 0.5756, 0.5697]], "relaxed_in": "r²SCAN", "starting_structure": "a calculated one from the Materials Project"}, "ground_state": {"method": "r²SCAN", "program": "dft", "energy_above_hull_meV_per_atom": 0, "magnetic_order": "none"}, "notes_on_the_results": {"notes": ["Where the asymmetry is near 1, Vzz's sign and axis say little."]}, "run_times": {"this_property": ["r²SCAN single point with electric field gradients (24 atoms, 120 k-points, 800 eV cutoff): 55 s on 16 vCPUs (AMD EPYC)."]}}